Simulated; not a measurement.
{"what": "The least recoil energy that knocks F off a surface, as in sputtering and in the ion step of plasma atomic layer etching", "surface": "fluorinated anatase TiO₂(101), with 5.2 terminal F and 5.2 bridging F per nm²", "kick": "It's given to the F atom, along the outward normal.", "series": "Other records change the material, its ending, the modifier, its coverage, the kicked atoms or the angle.", "method": "Born–Oppenheimer molecular dynamics in plane-wave PAW DFT, with r²SCAN in VASP, a cutoff of 400 eV and no dipole correction. It has Γ alone, Gaussian smearing of 0.08 eV, whose free energy it follows, and the PAW files F, O and Ti_pv.", "search": "The kicked atoms are given one common velocity, and the rest start still, at 0 K. Velocity Verlet moves them on VASP's forces, with no thermostat and a time step that keeps each move under about 0.1 Å. As bonds stretch, the electrons are solved again from spin-polarised starts, and a lower state is taken. A trial near the threshold then goes back to about where that state became the lower. The energy that it still gains is added to the outward motion of the kicked atoms and their ligands. A trial ends once the leading atom has turned back, or has come clear, with whatever it carries, by 2.5 Å more than the covalent radii's sum and at least 4 Å, or by 0.8 Å less once it's over the whole slab and pulled by under 0.2 eV/Å. One that does neither in 1.6 ps or 700 steps, or that nears the slab's next image, counts as not leaving. One that is clear counts as leaving if it has energy to spare. That is its kinetic energy along the normal, less the binding that remains and the numerical drift of the total energy, of which a hot molecule, or one with atoms that weren't kicked, is charged only its rise's share. The binding comes from the slab and the fragment calculated apart, each neutral and as it stands. Kicks are tried until one that takes it off and one that doesn't lie within 6%. That assumes that a stronger kick never does less, which can fail where the atom runs into others or can take them with it. Where that seemed likely, a weaker kick was tried too.", "limits": "This is one site and one direction, and counts only the first flight. What leaves is taken to be neutral, and the electrons stay in their lowest state that was found. Their total spin is free to change, which a real flight may be too quick for, and would then cost more. There are no vibrations, which would spread the threshold, and no spin–orbit coupling, which would lower it for a heavy open-shell atom. It isn't the ion energy at which sputtering begins, since an ion passes on only part of its energy, and that has to be turned outwards.", "check_against_measurements": "Three thresholds in r²SCAN were checked against electron-beam damage. A threshold's largest part is the energy to free an atom, which was checked by 24 elements' cohesive energies, without zero-point or spin–orbit terms. In r²SCAN those are a mean of 0.36 eV (6%) off, and the differences between elements 0.51 eV (25%), of which 94% have the right sign. The three thresholds meet the marks that were set beforehand, and those differences miss theirs, of 20%. Neither check has a surface of this sort, so it's unchecked.", "slab": "Ti₄₈F₂₄O₈₄, over 116 Å². The slab was cut from the bulk crystal, with 4 corrugated layers, of which the lowest is held. Some of the top layer's O were each exchanged for two F, at places that were sought with the learned potential PET-MAD and ranked in r²SCAN+rVV10. Its back has the same ending, which is held too. Its lattice is r²SCAN+rVV10's, from our DFT code. Its free atoms were relaxed in r²SCAN in VASP, to a largest force of 0.04 eV/Å.", "threshold_in_r²SCAN": {"eV": 6.14, "between_eV": [6.059, 6.392], "found": "where the spare energy vanishes, by interpolation", "the_F_leaves_just_above_it_as": "F", "ratio_to_the_frozen_removal_energy": 1.11}, "the_kicked_atoms": {"about": "In r²SCAN, before the kick. Bonds are judged by distance, up to 1.25 times the covalent radii's sum, but none is counted between a compound's cations, and only one for an H on a non-metal. Bader's charges scatter by about 0.1 e between like atoms.", "kicked_mass_Da": 19.0, "depth_of_the_F_under_the_highest_atom_Å": 0.0, "bonds_to_the_rest_Å": {"F–Ti": [1.76]}, "Bader_charges_e": {"the_kicked_F": -0.55, "mean_of_the_atoms_that_hold_it": {"Ti": 2.34}}, "the_slab's_gap_on_these_k_points_eV": 2.89}, "frozen_removal_energy": {"about": "The energy to take the kicked atoms far away with every atom frozen, theirs and the slab's, as single points on the r²SCAN structure. The slab and the free atoms are each neutral, and each the lowest that a few starting spins led to. The other methods start from r²SCAN's electronic states, and only rVV10 has long-range dispersion. Nothing relaxes, so it's more than a desorption energy.", "eV": {"r²SCAN": 5.56, "r²SCAN+rVV10": 5.63, "PBEsol": 5.87, "RPBE": 5.27, "HSE06": 5.0}, "the_methods": "agree that it costs energy", "spread_eV": 0.87, "spread_%_of_r²SCAN's": 15.7, "moments_in_r²SCAN_μB": {"free F": 1, "the slab that is left": 0.84}}, "trials_in_r²SCAN": [{"kick_eV": 6.059, "outcome": "F comes clear, but would fall back", "after_fs": 76, "steps_calculated": 36, "highest_rise_Å": 2.66, "kinetic_energy_along_the_normal_eV": 0.3, "binding_that_remains_eV": 0.31, "spare_eV": -0.09, "gained_by_changes_of_spin_state_eV": 0.01, "drift_of_the_total_energy_%_of_the_kick": 1.3}, {"kick_eV": 6.392, "outcome": "F leaves", "after_fs": 63, "steps_calculated": 33, "highest_rise_Å": 2.69, "kinetic_energy_along_the_normal_eV": 0.67, "binding_that_remains_eV": 0.34, "spare_eV": 0.28, "gained_by_changes_of_spin_state_eV": 0.03, "drift_of_the_total_energy_%_of_the_kick": 0.9}, {"kick_eV": 8.08, "outcome": "F leaves", "after_fs": 46, "steps_calculated": 32, "highest_rise_Å": 2.85, "kinetic_energy_along_the_normal_eV": 2.48, "binding_that_remains_eV": 0.31, "spare_eV": 2.09, "gained_by_changes_of_spin_state_eV": 0.06, "drift_of_the_total_energy_%_of_the_kick": 1.0}], "the_slowest_flight_that_left": {"about": "In r²SCAN, after the kick of 6.392 eV. The rise, the kinetic energy and the pull are along the normal, for the centre of mass of the kicked atoms with any ligands that hung on them, less any that have broken away. Their moment is that within the PAW spheres, which hold only part of it.", "columns": ["fs", "rise_Å", "kinetic_energy_eV", "the_cell's_potential_energy_eV", "pull_back_eV_per_Å", "moment_μB"], "rows": [[7.02, 0.53, 4.71, 1.68, 4.1, 0.0], [15.72, 1.06, 2.77, 3.47, 3.04, 0.0], [27.25, 1.58, 1.52, 4.67, 1.72, 0.32], [39.7, 2.02, 0.97, 5.15, 0.81, 0.48], [57.43, 2.53, 0.71, 5.27, 0.27, 0.61]], "hardest_pull_eV_per_Å": 4.19, "at_a_rise_of_Å": 0.45, "as_F_comes_clear": {"angle_from_the_normal_deg": 12, "kinetic_energy_of_its_sideways_motion_eV": 0.03, "kinetic_energy_of_the_slab_eV": 0.52, "largest_move_of_an_atom_of_the_slab_Å": 0.37}}, "least_energy_of_a_particle_that_could_give_the_kick": {"about": "By the kinematics of one elastic head-on collision, from the r²SCAN threshold. They hold only for one direct hit from behind the atom, as by an electron that has crossed a thin foil, and aren't thresholds for a plasma's ions.", "an_ion_eV": {"He": 10.7, "Ne": 6.15, "Ar": 7.03, "Kr": 10.2, "Xe": 13.9}, "an_electron_keV": 50.7}, "tests_of_the_method": {"The frozen removal energy in r²SCAN on a shifted 2×2 mesh": {"eV": 5.57, "difference_eV": 0.01, "difference_%": 0.3}, "The whole search in r²SCAN with half the time step": {"eV": 6.16, "difference_eV": 0.02, "difference_%": 0.3, "between_eV": [5.966, 6.294]}}, "structure": {"about": "In Å, with atoms counted from 0.", "cell": [[11.325, 0.0, 0.0], [0.0, 10.247, 0.0], [0.0, 0.0, 29.0]], "symbols": ["F", "F", "F", "F", "F", "F", "F", "F", "F", "F", "F", "F", "Ti", "Ti", "Ti", "Ti", "Ti", "Ti", "O", "O", "O", "O", "O", "O", "O", "O", "O", "O", "O", "O", "Ti", "Ti", "Ti", "Ti", "Ti", "Ti", "O", "O", "O", "O", "O", "O", "O", "O", "O", "O", "O", "O", "Ti", "Ti", "Ti", "Ti", "Ti", "Ti", "O", "O", "O", "O", "O", "O", "O", "O", "O", "O", "O", "O", "Ti", "Ti", "Ti", "Ti", "Ti", "Ti", "O", "O", "O", "O", "O", "O", "O", "O", "O", "O", "O", "O", "Ti", "Ti", "Ti", "Ti", "Ti", "Ti", "O", "O", "O", "O", "O", "O", "O", "O", "O", "O", "O", "O", "Ti", "Ti", "Ti", "Ti", "Ti", "Ti", "O", "O", "O", "O", "O", "O", "O", "O", "O", "O", "O", "O", "Ti", "Ti", "Ti", "Ti", "Ti", "Ti", "O", "O", "O", "O", "O", "O", "O", "O", "O", "O", "O", "O", "Ti", "Ti", "Ti", "Ti", "Ti", "Ti", "F", "F", "F", "F", "F", "F", "F", "F", "F", "F", "F", "F"], "positions": [[11.314, 3.545, 2.0], [5.65, 8.667, 2.001], [9.429, 8.669, 2.001], [7.538, 3.544, 2.002], [3.767, 3.546, 2.002], [1.879, 8.669, 2.002], [11.317, 1.224, 3.089], [1.877, 6.347, 3.089], [9.429, 6.348, 3.089], [3.764, 1.224, 3.089], [5.652, 6.347, 3.089], [7.542, 1.224, 3.09], [11.317, 3.127, 3.695], [9.428, 8.251, 3.696], [5.652, 8.25, 3.696], [3.766, 3.128, 3.697], [7.542, 3.128, 3.697], [1.878, 8.25, 3.698], [1.878, 3.411, 3.979], [7.541, 8.535, 3.98], [9.428, 3.411, 3.98], [11.316, 8.536, 3.98], [5.653, 3.412, 3.982], [3.765, 8.535, 3.982], [5.653, 10.044, 4.493], [7.541, 4.922, 4.494], [11.316, 4.92, 4.494], [9.428, 10.045, 4.494], [3.765, 4.921, 4.495], [1.878, 10.044, 4.495], [3.766, 0.142, 4.724], [7.541, 0.141, 4.724], [11.317, 0.142, 4.724], [9.43, 5.266, 4.725], [5.654, 5.265, 4.725], [1.879, 5.265, 4.725], [3.767, 1.957, 5.402], [1.879, 7.081, 5.402], [11.316, 1.958, 5.403], [5.655, 7.081, 5.403], [9.43, 7.081, 5.403], [7.542, 1.957, 5.403], [11.318, 10.055, 6.586], [7.536, 10.055, 6.586], [3.771, 10.055, 6.586], [9.433, 4.931, 6.586], [1.873, 4.931, 6.586], [5.656, 4.932, 6.587], [11.318, 1.681, 7.28], [7.542, 1.681, 7.279], [3.766, 1.682, 7.279], [5.655, 6.805, 7.28], [9.429, 6.806, 7.28], [1.88, 6.805, 7.28], [5.654, 2.041, 7.47], [3.766, 7.159, 7.476], [11.317, 7.165, 7.47], [7.543, 7.16, 7.475], [9.429, 2.035, 7.477], [1.88, 2.036, 7.475], [1.881, 8.64, 8.062], [3.766, 3.516, 8.064], [7.544, 3.516, 8.062], [11.317, 3.513, 8.061], [9.429, 8.64, 8.064], [5.654, 8.636, 8.061], [3.766, 8.998, 8.254], [11.318, 8.997, 8.254], [7.541, 8.998, 8.256], [5.656, 3.873, 8.255], [9.429, 3.874, 8.255], [1.879, 3.873, 8.256], [7.532, 0.605, 8.937], [5.658, 5.73, 8.939], [3.774, 0.606, 8.937], [1.87, 5.729, 8.937], [9.436, 5.73, 8.937], [11.32, 0.606, 8.939], [7.536, 8.697, 10.146], [5.657, 3.573, 10.144], [9.434, 3.574, 10.145], [11.32, 8.696, 10.144], [3.771, 8.698, 10.145], [1.873, 3.573, 10.146], [5.655, 5.422, 10.822], [9.43, 5.424, 10.822], [1.879, 5.422, 10.822], [11.318, 0.298, 10.821], [7.542, 0.299, 10.821], [3.767, 0.3, 10.821], [1.88, 0.655, 11.03], [9.429, 0.655, 11.027], [7.543, 5.779, 11.03], [11.317, 5.779, 11.026], [3.767, 5.779, 11.027], [5.654, 0.656, 11.026], [5.654, 7.262, 11.608], [9.429, 7.266, 11.601], [11.317, 2.138, 11.608], [7.543, 2.141, 11.601], [3.767, 2.142, 11.601], [1.88, 7.265, 11.601], [5.655, 2.48, 11.815], [9.429, 2.484, 11.815], [1.879, 2.483, 11.818], [3.767, 7.608, 11.814], [11.318, 7.604, 11.815], [7.542, 7.607, 11.817], [1.873, 4.368, 12.492], [5.656, 4.361, 12.49], [9.434, 4.369, 12.492], [3.771, 9.493, 12.491], [11.318, 9.485, 12.49], [7.535, 9.492, 12.492], [9.423, 2.212, 13.689], [1.884, 2.212, 13.691], [11.319, 7.325, 13.691], [7.547, 7.336, 13.691], [5.655, 2.201, 13.691], [3.76, 7.336, 13.689], [5.655, 4.04, 14.334], [1.878, 4.05, 14.338], [9.429, 4.049, 14.337], [7.54, 9.175, 14.337], [11.318, 9.164, 14.334], [3.766, 9.173, 14.337], [5.653, 9.521, 14.584], [3.765, 4.373, 14.599], [9.427, 9.497, 14.599], [11.316, 4.398, 14.584], [7.545, 4.375, 14.599], [1.882, 9.499, 14.599], [3.761, 0.772, 15.145], [1.886, 5.897, 15.14], [7.548, 0.773, 15.14], [11.317, 0.771, 15.085], [9.424, 5.896, 15.145], [5.655, 5.896, 15.084], [5.653, 1.053, 15.433], [3.773, 6.174, 15.42], [11.316, 6.177, 15.433], [1.87, 1.052, 15.423], [9.436, 1.05, 15.421], [7.533, 6.176, 15.423], [11.321, 8.08, 16.003], [1.837, 2.956, 15.999], [3.812, 8.078, 15.996], [5.658, 2.956, 16.003], [9.475, 2.954, 15.997], [7.5, 8.08, 15.999], [5.662, 0.611, 17.134], [3.832, 5.735, 17.121], [11.325, 5.734, 17.134], [9.494, 0.611, 17.122], [1.82, 0.612, 17.125], [7.482, 5.737, 17.124]], "held_atoms": [0, 1, 2, 3, 4, 5, 6, 7, 8, 9, 10, 11, 12, 13, 14, 15, 16, 17, 18, 19, 20, 21, 22, 23, 24, 25, 26, 27, 28, 29, 30, 31, 32, 33, 34, 35, 36, 37, 38, 39, 40, 41], "kicked_atoms": [150], "direction_of_the_kick": [0, 0, 1], "moves_of_over_0.2_Å_by_the_end_of_the_trial_at_6.392_eV": {"O 126": [0.0, 0.03, 0.21], "O 132": [0.06, -0.01, 0.36], "O 134": [-0.06, -0.01, 0.37], "F 147": [0.0, -0.09, 0.27], "F 150": [-0.01, 0.29, 2.69]}}, "run_times": ["r²SCAN relaxation in VASP (156 atoms): 2,081 s on 32 vCPUs (Intel Xeon).", "single point in VASP (r²SCAN), 9 runs (155 to 156 atoms): 165 to 3,487 s each on 32 vCPUs (AMD EPYC, Intel Xeon).", "single points of a free atom or molecule in VASP, in several spin states (r²SCAN) (1 atoms): 45 s on 16 vCPUs (AMD EPYC).", "a leg of a r²SCAN trajectory in VASP, 18 runs (156 atoms): 2,928 to 13,510 s each on 32 vCPUs (AMD EPYC, Intel Xeon).", "single points in VASP (r²SCAN, r²SCAN+rVV10, PBEsol, RPBE), 2 runs (155 to 156 atoms): 282 to 1,788 s each on 32 vCPUs (AMD EPYC).", "single points of a free atom or molecule in VASP, in several spin states (r²SCAN, r²SCAN+rVV10, PBEsol, RPBE) (1 atoms): 59 s on 16 vCPUs (AMD EPYC).", "r²SCAN single point in VASP, with Bader's charges by critic2 (156 atoms): 208 s on 32 vCPUs (AMD EPYC).", "single points in VASP (r²SCAN, HSE06), 2 runs (155 to 156 atoms): 1,878 to 9,427 s each on 32 vCPUs (AMD EPYC).", "single points of a free atom or molecule in VASP, in several spin states (r²SCAN, HSE06) (1 atoms): 47 s on 16 vCPUs (AMD EPYC)."]}